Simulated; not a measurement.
{"formula": "W2O4(PO4)", "space_group": "P2_12_12_1", "property": "magnetic ground state among collinear orders", "method": {"name": "r²SCAN+U (U = 3 eV on W)", "program": "dft", "known_error": "On oxides and halides with a U in our tests, it told rightly whether a magnet has a net moment or is an antiferromagnet in 158 of 184, missed measured ordered moments by 0.3 μB on average, and gave an order to 10 of 11 that really have none. Its competing phases and elements may have used one too. Put on one zero, their energies agreed within 0.13 meV per atom in nine of ten, but about one magnetic run in fifty ended in another state."}, "notes": ["The moments are spins alone, and a site's is that within a sphere whose radius is about 0.4 of its atom's shortest bond. That holds only a third to three quarters of a 4d or 5d ion's spin.", "A label such as W1 counts that element's sites, in the structure's order.", "The values with spin–orbit coupling rest on a further run, with no atom moved and the spins started along c. All the others leave it out.", "The polarisation is averaged over about 0.1 eV.", "The magnetic orders were compared without spin–orbit coupling, which is strong on W, and can change which is lowest.", "A U can give moments to a compound with one d electron that really has none, as it does the metal SrVO₃, and VO₂, whose ions really pair."], "caution": "Some of these results are doubtful; see the notes after them.", "values": {"magnetic_order": "ferromagnetic", "kind_of_order_is_decided_in_this_method": false, "net_moment_μB_per_formula_unit": 1.0, "magnetisation_T": 0.076, "site_moments_μB": {"W1": 0.37, "W2": 0.19, "O1": -0.06, "O3": -0.06, "O4": -0.09, "O8": -0.07}, "spin_polarisation_at_fermi_level_percent": 100, "whole_band_gap_of_the_insulating_spin_eV": 2.85, "with_spin_orbit": {"sizes_of_spin_moments_μB": {"W": {"from": 0.18, "to": 0.35}}, "net_spin_moment_μB_per_formula_unit": 0.94}, "without_it_on_the_same_k_points": {"sizes_of_spin_moments_μB": {"W": {"from": 0.19, "to": 0.37}}, "net_spin_moment_μB_per_formula_unit": 1.0}, "list_of_orders": [{"order": "parallel spins", "energy_meV_per_magnetic_atom": 0}, {"order": "spins opposed in none of the W1–W2 pairs at 5.28 Å, none of the W1–W1 pairs at 5.42 Å and all of the W1–W2 pairs at 5.83 Å", "energy_meV_per_magnetic_atom": 0.1}, {"order": "parallel spins (0.3 μB on only half of the W)", "energy_meV_per_magnetic_atom": 22}]}, "structure": {"cell": {"a": 5.296, "b": 6.606, "c": 17.438}, "sites": [["W", "4a", 0.2423, 0.0884, 0.4556], ["W", "4a", 0.2442, 0.7467, 0.6274], ["P", "4a", 0.2333, 0.4497, 0.312], ["O", "4a", 0.0233, 0.5617, 0.5874], ["O", "4a", 0.0235, 0.0529, 0.1789], ["O", "4a", 0.018, 0.9011, 0.4025], ["O", "4a", 0.0351, 0.7311, 0.0047], ["O", "4a", 0.052, 0.408, 0.8341], ["O", "4a", 0.2332, 0.6093, 0.7281], ["O", "4a", 0.2424, 0.2589, 0.3615], ["O", "4a", 0.2458, 0.9088, 0.5412]], "relaxed_in": "r²SCAN+U (U = 3 eV on W)", "starting_structure": "a measured one from the Crystallography Open Database"}, "ground_state": {"method": "r²SCAN+U", "program": "dft", "energy_above_hull_meV_per_atom": 0}, "notes_on_the_results": {"notes": ["By their coarse meshes of k-points, the list's energies can be several meV off.", "The magnetic order is undecided, since the lowest states are too close to rank with confidence. One of them has opposed spins and no net moment, and the values are for another. The pairs that O bridges at over 140° are W–O–W at 3.74 Å (164 to 177°).", "This is the lowest state found from 43 collinear starts. The list's distances and energies, per W, are from rougher runs with fewer k-points, on the structure relaxed from parallel spins. With the full k-points, and relaxed only where that promised a gain, the best other state lies 0.2 meV per W higher. The list leaves out further states, from +45 up.", "The electrons with a U may settle in several states, and this is the lowest that a search found in this cell.", "The ground state's Fermi level lies about 1.1 eV above a gap of about 1.4 eV, with 4 electrons between them for every 44 atoms. It is a half-metal, with its gap in the minority spin.", "The crystal comes out as a metal with its U, which suits insulators: a U favours moments, and an order of charges or orbitals that would open a gap can be missed."]}}